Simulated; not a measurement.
{"formula": "Mo2Ni6Rh", "space_group": "C2/m", "property": "plasma frequency and Fermi velocity", "method": {"name": "r²SCAN", "program": "The DFT code and BoltzTraP2 26.3.1", "known_error": "In our tests on 28 metals, its plasma frequencies missed the measured ones by 13% in the median and were mostly too high, most of all in the magnets Fe and FeSn, at 1.7 and 2.6 times the measured."}, "notes": ["BoltzTraP2 interpolated the bands from 1412 irreducible k-points. The sums over the Fermi surface are at 300 K, without spin–orbit coupling. The plasma frequency is Drude's, unscreened. All electrons are taken to have one mean free path λ, which isn't calculated. Correlations that make electrons heavier are left out."], "values": {"plasma_frequency_eV": 3.37, "rms_fermi_velocity_1e5_m_per_s": 2.97, "resistivity_times_mean_free_path_1e-16_ohm_m2": 14.2, "lowest_plasma_frequency_eV": 2.94, "highest_plasma_frequency_eV": 3.77, "resistivity_times_mean_free_path_along_best_axis_1e-16_ohm_m2": 11.7, "resistivity_times_mean_free_path_along_worst_axis_1e-16_ohm_m2": 18.7}, "structure": {"cell": {"a": 8.163, "b": 3.589, "c": 7.7, "beta": 109.19}, "sites": [["Mo", "4i", 0.3255, 0, 0.7673], ["Ni", "4i", 0.0027, 0, 0.3371], ["Ni", "4i", 0.3337, 0, 0.446], ["Ni", "4i", 0.334, 0, 0.1157], ["Rh", "2a", 0, 0, 0]], "relaxed_in": "r²SCAN", "starting_structure": "a calculated one from the Alexandria database"}, "ground_state": {"method": "r²SCAN", "program": "dft", "energy_above_hull_meV_per_atom": 29, "magnetic_order": "none"}, "notes_on_the_results": {"notes": ["The plasma frequency is 3.77 eV at 6° from c, 3.35 along b and 2.94 at 6° from the normal to the bc plane, with a root mean square of 3.37. On their own k-mesh, these sums have 0.58 states per eV and atom at the Fermi level.", "The resistivity times λ is 11.7 × 10⁻¹⁶ Ω m² at 8° from c, 13.8 along b and 18.7 at 8° from the normal to the bc plane, with a harmonic mean of 14.2."]}, "run_times": {"this_property": ["r²SCAN single point with band energies, 6 runs (9 atoms, 480 k-points): from 11 s (bands at 184 k-points) to 18 s (bands at 706 k-points) on 16 vCPUs (AMD EPYC), summing to 94 s.", "BoltzTraP2, band interpolation and Boltzmann transport, 3 runs (9 atoms, 7 bands): from 3 s (184 irreducible k-points) to 9 s (1,412 irreducible k-points) on 4 vCPUs (AMD EPYC), summing to 16 s.", "Together these used 26 vCPU-minutes."]}}